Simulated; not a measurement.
{"material": "amorphous Ga₅₂Si₂₈W₂₀ oxide", "nominal_atomic_percent": {"Ga": 17.69, "O": 65.99, "Si": 9.52, "W": 6.8}, "how_its_cells_were_made": "The learned potential PET-MAD-S 1.6 cooled 6 melts of about 102 atoms (starting temperature 3600 to 4100 K) at 80 to 91 K/ps, with its pressure corrected to DFT's, to 45% of their starting temperature, and then to 300 K in a few ps. VASP, in r²SCAN+rVV10 without spin, then relaxed each glass's atoms and volume at 0 K. Springs kept the hot anions from pairing. So fast a quench leaves more disorder than a real glass has, and the composition may really crystallise or unmix.", "cell": "Number 4 of 6. One cell's values scatter about the glass's.", "atoms_in_the_cell": {"Ga": 18, "O": 68, "Si": 10, "W": 7}, "structure": {"method": "A learned potential's quench, last relaxed in r²SCAN+rVV10 by our DFT code.", "cubic_cell_side_angstrom": 11.249, "positions_angstrom": {"Ga": [[2.62, 6.36, 9.89], [5.3, 2.58, 2.57], [2.03, 3.38, 8.7], [3.88, 1.29, 5.07], [9.55, 7.42, 11.06], [1.19, 11.09, 3.68], [3.37, 4.05, 0.19], [5.71, 9.88, 4.17], [10.21, 8.69, 2.41], [10.93, 8.78, 5.76], [1.5, 6.92, 1.14], [1.56, 7.27, 3.9], [8.68, 3.58, 2.65], [6.7, 5.81, 6.68], [6.83, 7.17, 9.59], [10.36, 9.93, 8.99], [8.16, 1.58, 4.22], [10.23, 0.67, 1.71]], "O": [[8.55, 8.02, 3.02], [7.05, 2.69, 3.08], [2.85, 10.24, 3.52], [8.12, 6.29, 10.78], [9.03, 9.01, 0.64], [1.85, 10.11, 1.1], [10.54, 3.82, 6.86], [9.5, 1.9, 2.84], [2.38, 10.88, 7.43], [8.56, 11.12, 4.69], [2.49, 7.96, 2.42], [10.01, 8.07, 9.29], [7.08, 8.94, 5.02], [7.98, 4.03, 0.96], [2.31, 4.62, 7.1], [11.16, 8.03, 4.06], [6.83, 1.89, 8.41], [4.74, 1.22, 1.53], [7.22, 6.16, 4.91], [6.74, 6.1, 2.09], [8.66, 0.19, 0.9], [3.23, 4.5, 9.62], [3.06, 10.42, 10.04], [4.86, 5.56, 6.25], [10.95, 11.01, 7.66], [5.2, 10.96, 8.45], [6.37, 10.76, 2.73], [3.16, 1.88, 9.29], [3.41, 7.0, 8.25], [5.13, 4.04, 1.06], [8.89, 3.28, 4.82], [1.34, 2.07, 7.49], [10.95, 7.46, 1.08], [0.59, 10.33, 5.33], [0.23, 3.98, 4.44], [6.66, 4.01, 9.95], [2.56, 7.04, 5.38], [7.27, 10.68, 6.95], [8.82, 10.81, 9.5], [6.85, 1.76, 5.7], [2.66, 5.72, 0.45], [5.44, 8.11, 3.44], [5.6, 6.31, 10.72], [7.18, 4.22, 7.32], [5.03, 11.06, 5.38], [2.1, 0.97, 5.19], [9.75, 5.06, 2.77], [2.27, 8.05, 10.9], [0.35, 3.75, 9.3], [10.85, 10.41, 2.66], [6.25, 11.0, 0.04], [0.09, 1.39, 0.47], [1.25, 1.4, 2.77], [0.88, 6.47, 9.39], [2.54, 2.57, 0.67], [10.76, 1.63, 5.56], [4.26, 2.68, 4.03], [9.3, 9.13, 6.41], [0.25, 7.64, 7.09], [0.45, 9.97, 10.16], [6.77, 7.15, 7.83], [1.13, 5.86, 2.83], [9.92, 5.71, 8.38], [0.47, 3.68, 1.74], [4.35, 1.56, 6.96], [9.02, 3.3, 8.99], [4.4, 9.75, 1.4], [7.12, 8.83, 10.2]], "Si": [[10.39, 3.24, 5.39], [0.05, 4.62, 2.95], [7.45, 3.4, 8.64], [2.97, 9.52, 2.11], [10.31, 4.11, 8.43], [10.96, 6.96, 8.44], [8.13, 9.97, 5.73], [1.84, 9.61, 10.8], [1.14, 2.22, 1.38], [5.42, 11.04, 1.45]], "W": [[0.78, 0.7, 6.53], [7.94, 10.28, 10.97], [7.02, 7.22, 3.48], [6.61, 4.97, 0.29], [3.5, 0.26, 8.65], [3.24, 6.06, 6.75], [6.13, 0.88, 7.02]]}}, "density": {"method": "The volume that VASP's r²SCAN+rVV10 gave after the learned potential's quench.", "known_error": "It was 4% from the measured density (root mean square) in 45 oxide glasses and dense films.", "g_per_cm3": 4.56}, "thermal_conductivity": {"method": "Calculated by the harmonic theory of Allen and Feldman, in r²SCAN+rVV10 without spin, by our plane-wave PAW DFT code. That relaxed the cell's atoms again at its volume, to 0.003 eV/Å, and found its force constants by perturbation theory, at 500 eV and Γ. They were interpolated to 4×4×4 wavevectors, with the long-ranged forces of the Born charges. A mode's diffusivity sums its couplings to the others by the heat flux, and we gave that sum's delta function a Gaussian's standard deviation of 1.2 meV, which is four spacings of the lower half of the modes. The modes have Bose–Einstein statistics, and the structure is frozen at every temperature. Anharmonicity, the long free paths of sound waves, any electrons' heat and a film's interfaces are left out.", "known_error": "It usually reads low, and it failed its check on films. For about 55 bulk oxide glasses at room temperature, it gave a median 0.8 of the measured value, and 0.65 to 1.1 for eight in ten. About a quarter of those were measured as diffusivities, which we multiplied by our own heat capacities. For 19 oxide and nitride films the median was 0.8 too, but that range was 0.5 to 1.6, and it predicted the changes between one laboratory's films no better than assuming none. In–Zn and In–Ga–Zn oxides read 0.45 to 0.75, and no oxide of Hf or Zr could be checked. Other temperatures are nearly unchecked, and the cold values can be much lower still, as Si₃N₄'s was at 100 K.", "at_300_k_w_per_m_k": 0.597, "along_x_y_and_z_at_300_k_w_per_m_k": [0.586, 0.583, 0.623], "by_temperature_w_per_m_k": {"100 K": 0.354, "150 K": 0.455, "200 K": 0.519, "250 K": 0.564, "300 K": 0.597, "400 K": 0.643, "500 K": 0.671, "600 K": 0.689}}, "dielectric_response": {"method": "Perturbation theory in r²SCAN+rVV10 by our DFT code, on a shifted 2×2×2 mesh, with the ions' part from the harmonic modes at Γ. One soft mode can dominate that part in a cell.", "known_error": "These weren't themselves checked against measurements. In 356 oxide cells both constants were a median 2% above those of a method in VASP, whose static constant erred by about 25% against measured oxides. That one was 1.6 to 1.8 times too high for five of nine films with much La or Zr, and only 0.4 to 0.6 of the four highest measured constants, those of Nb₂O₅, SrTa₂O₆, LaLuO₃ and a bismuth borate.", "electronic_dielectric_constant": 3.12, "static_dielectric_constant": 8.66, "mean_born_charges_e": {"Ga": 3.06, "O": -1.85, "Si": 3.42, "W": 5.24}}, "run_times": ["r²SCAN+rVV10 relaxation, perturbation theory with a field and Allen–Feldman sums in our DFT code (103 atoms): 619 s on 16 vCPUs (AMD EPYC)."]}